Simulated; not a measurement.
{"formula": "Na6Be8O11", "space_group": "P-1", "property": "electronic permittivity and Born charges", "method": {"name": "HSE06 perturbation theory, with the ions held, on the structure from r²SCAN", "program": "dft", "known_error": "In our tests of HSE06 on 19 crystals without moments, the electronic permittivity was typically 2% from the measured one, and at worst 35% too low."}, "notes": ["The indices and the reflectance, at normal incidence, hold well below the gap and above the vibrations, and the polarisability is by Clausius and Mossotti's relation. A single permittivity is a mean over directions, and the single index and the reflectance follow from the mean electronic permittivity. The principal indices are listed lowest first, and the birefringence is their spread.", "Tensors have x along a and y in the plane of a and b, and a Born tensor is that of the atom at its site's listed position, with a row for each direction of the field. An element's sites are numbered in the structure's order.", "The structure's stability wasn't tested in HSE06.", "The remaining notes are on the crystal's structure and ground state.", "The gap in r²SCAN is typically 20 to 30% too narrow, by our tests."], "values": {"electronic_permittivity": 2.44, "refractive_index": 1.56, "principal_refractive_indices": [1.534, 1.567, 1.581], "birefringence": 0.047, "reflectance_below_the_gap": 0.048, "electronic_polarisability_Å3_per_formula_unit": 19.8, "electronic_permittivity_tensor": [[2.37, -0.03, 0.03], [-0.03, 2.48, -0.02], [0.03, -0.02, 2.47]], "born_charges_e": [{"site": "Na1", "mean": 1.08, "tensor": [[1.26, 0.09, -0.01], [0.09, 1.03, -0.02], [-0.04, -0.02, 0.95]]}, {"site": "Na2", "mean": 1.13, "tensor": [[1.2, -0.03, -0.09], [-0.02, 1.07, -0.04], [-0.1, -0.03, 1.12]]}, {"site": "Na3", "mean": 1.04, "tensor": [[0.99, 0.05, 0.02], [0.05, 1.01, 0.03], [0.02, 0.03, 1.12]]}, {"site": "Be1", "mean": 1.59, "tensor": [[1.16, -0.4, 0.52], [-0.37, 1.7, 0.14], [0.53, 0.08, 1.91]]}, {"site": "Be2", "mean": 1.58, "tensor": [[1.12, 0, -0.01], [-0.08, 1.96, -0.07], [0.04, -0.04, 1.65]]}, {"site": "Be3", "mean": 1.56, "tensor": [[1.4, -0.35, 0.29], [-0.35, 1.7, 0.09], [0.29, 0.13, 1.59]]}, {"site": "Be4", "mean": 1.55, "tensor": [[1.23, -0.23, 0.11], [-0.21, 1.87, -0.03], [0.13, -0.05, 1.55]]}, {"site": "O1", "mean": -1.78, "tensor": [[-1.57, 0.26, -0.6], [0.26, -1.5, 0.26], [-0.63, 0.32, -2.28]]}, {"site": "O2", "mean": -1.72, "tensor": [[-1.7, 0.38, -0.33], [0.41, -1.82, 0.03], [-0.39, 0.06, -1.64]]}, {"site": "O3", "mean": -1.74, "tensor": [[-1.4, -0.05, -0.41], [-0.02, -1.94, -0.28], [-0.42, -0.32, -1.87]]}, {"site": "O4", "mean": -1.78, "tensor": [[-1.51, 0.11, -0.03], [0.17, -2.04, -0.05], [-0.09, -0.03, -1.78]]}, {"site": "O5", "mean": -1.7, "tensor": [[-1.48, 0.11, 0.07], [0.11, -1.92, -0.15], [0.11, -0.08, -1.72]]}, {"site": "O6", "mean": -1.7, "tensor": [[-1.48, 0.19, 0.17], [0.11, -1.87, 0.22], [0.23, 0.11, -1.74]]}]}, "structure": {"cell": {"a": 5.204, "b": 6.379, "c": 8.228, "alpha": 103.01, "beta": 94.43, "gamma": 103.22}, "sites": [["Na", "2i", 0.0337, 0.2584, 0.5812], ["Na", "2i", 0.1949, 0.7701, 0.7822], ["Na", "2i", 0.2208, 0.3866, 1.0003], ["Be", "2i", 0.1658, 0.9751, 0.1524], ["Be", "2i", 0.4447, 0.429, 0.3638], ["Be", "2i", 0.4642, 0.735, 0.2549], ["Be", "2i", 0.4763, 0.1364, 0.4493], ["O", "1a", 0, 0, 0], ["O", "2i", 0.2136, 0.7462, 0.149], ["O", "2i", 0.2589, 0.1723, 0.3115], ["O", "2i", 0.3311, 0.6124, 0.4914], ["O", "2i", 0.3633, 0.0501, 0.613], ["O", "2i", 0.4273, 0.4762, 0.7814]], "relaxed_in": "r²SCAN", "starting_structure": "a measured one from the Crystallography Open Database"}, "ground_state": {"method": "r²SCAN", "program": "dft", "energy_above_hull_meV_per_atom": 4, "magnetic_order": "none"}, "run_times": {"this_property": ["HSE06 single point (25 atoms, 12 k-points): 10 s on 16 vCPUs (AMD EPYC).", "HSE06 DFPT permittivity and Born charges with their ground state (25 atoms, 12 k-points, further k-points of its own for the field's response): 66 s on 16 vCPUs (AMD EPYC).", "Together these used 20 vCPU-minutes."]}}